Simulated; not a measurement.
{"formula": "Ba4B2ON4", "space_group": "Cmce", "property": "dielectric response", "method": {"name": "r²SCAN perturbation theory, at 0 K", "program": "dft", "known_error": "In our tests against measurements, in r²SCAN, electronic permittivities of main-group and closed-shell compounds were typically 4% too high (65 crystals), and static ones under 20 were 4% off (85, mostly measured at room temperature)."}, "notes": ["The indices and the reflectance, at normal incidence, hold well below the gap and above the vibrations, and the polarisability is by Clausius and Mossotti's relation. A single permittivity is a mean over directions, and the single index and the reflectance follow from the mean electronic permittivity. The principal indices are listed lowest first, and the birefringence is their spread.", "Tensors have x along a and y in the plane of a and b, and a Born tensor is that of the atom at its site's listed position, with a row for each direction of the field. An element's sites are numbered in the structure's order.", "The listed frequencies are harmonic, at Γ and transverse, with each degenerate set given once. Stability away from Γ wasn't calculated.", "The remaining notes are on the crystal's structure and ground state.", "The gap in r²SCAN is typically 20 to 30% too narrow, by our tests."], "structure": {"cell": {"a": 15.813, "b": 7.295, "c": 7.323}, "sites": [["Ba", "8d", 0.1741, 0, 0], ["Ba", "8f", 0, 0.1936, 0.3065], ["B", "8d", 0.3623, 0, 0], ["O", "4a", 0, 0, 0], ["N", "16g", 0.1342, 0.13, 0.6289]], "relaxed_in": "r²SCAN", "starting_structure": "a measured one from the Crystallography Open Database"}, "values": {"static_permittivity": 17.4, "electronic_permittivity": 4.24, "ionic_permittivity": 13.2, "refractive_index": 2.06, "principal_refractive_indices": [2.026, 2.072, 2.076], "birefringence": 0.05, "reflectance_below_the_gap": 0.12, "electronic_polarisability_Å3_per_formula_unit": 26.2, "static_permittivity_tensor": [[16.3, 0, 0], [0, 17.9, 0], [0, 0, 18.0]], "electronic_permittivity_tensor": [[4.11, 0, 0], [0, 4.31, 0], [0, 0, 4.29]], "born_charges_e": [{"site": "Ba1", "mean": 2.68, "tensor": [[2.89, 0, 0], [0, 2.59, 0.23], [0, -0.19, 2.55]]}, {"site": "Ba2", "mean": 2.59, "tensor": [[2.36, 0, 0], [0, 2.7, -0.01], [0, 0, 2.71]]}, {"site": "B", "mean": 0.8, "tensor": [[-0.32, 0, 0], [0, 1.35, -1.72], [0, -1.75, 1.36]]}, {"site": "O", "mean": -2.76, "tensor": [[-2.5, 0, 0], [0, -2.9, -0.22], [0, 0.21, -2.9]]}, {"site": "N", "mean": -2.34, "tensor": [[-1.84, 0.05, 0.05], [0.21, -2.59, -0.68], [0.18, -0.72, -2.59]]}], "infrared_active_frequencies_cm-1": [62, 71, 75, 84, 102, 121, 123, 138, 149, 168, 179, 183, 190, 193, 194, 246, 260, 263, 369, 370, 593, 593, 633, 1053, 1705, 1713], "permittivity_that_each_adds": [0.1, 0.43, 0.23, 0.0, 0.87, 0.64, 1.45, 0.2, 1.58, 2.71, 0.04, 1.48, 2.44, 0.01, 0.01, 0.13, 0.38, 0.33, 0.01, 0.01, 0.01, 0.01, 0.01, 0.0, 0.06, 0.05], "other_optical_frequencies_cm-1": [35, 61, 69, 76, 76, 77, 84, 85, 97, 101, 104, 105, 111, 132, 135, 161, 162, 179, 185, 189, 193, 194, 197, 211, 273, 293, 314, 593, 593, 633, 635, 636, 1051, 1054, 1058, 1701, 1708], "highest_polar_longitudinal_frequency_cm-1": 1746}, "ground_state": {"method": "r²SCAN", "program": "dft", "energy_above_hull_meV_per_atom": 0, "magnetic_order": "none"}, "notes_on_the_results": {"notes": ["Of the 13.2 that the ions add to the mean permittivity, 2.71 comes from the vibration at 168 cm⁻¹ (kinetic energy 68% N, 14% B and 14% Ba), 2.44 from that at 190 cm⁻¹ (65% N and 23% Ba) and 1.58 from that at 149 cm⁻¹ (51% N, 37% Ba and 12% B). The lowest vibration that adds 0.1 or more is at 62 cm⁻¹ (96% Ba), and adds 0.10. The polar vibrations' mean frequency, weighted by what each adds and taken over inverse squares, is 139 cm⁻¹.", "The lowest optical vibration's kinetic energy is 94% Ba, and the highest one's 72% B and 28% N.", "The structure's symmetry forbids piezoelectricity."]}, "run_times": {"this_property": ["r²SCAN DFPT Γ-point phonons, permittivity and Born charges with their ground state (22 atoms, 36 k-points, 36-point k-mesh for the density and further k-points of its own for the field's response): 55 s on 16 vCPUs (AMD EPYC)."]}}